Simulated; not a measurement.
{"formula": "K2RuOF4", "space_group": "Pbam", "property": "electric field gradients and quadrupole couplings", "method": {"name": "r²SCAN", "program": "dft", "known_error": "In our tests on 74 crystals, none a known magnet or with a U, 83 quadrupole couplings lay typically 10% from the measured ones, but small ones can be far off, and in four salts with nearly degenerate d orbitals Fe's Mössbauer splittings were mostly 1.6 to 3 times too large."}, "notes": ["The gradients are for atoms at rest. Vzz is the tensor's principal value of largest size. A coupling is the size of eQVzz/h, for the isotope's tabulated quadrupole moment Q (Stone, IAEA, INDC(NDS)-0833, 2021). A site's number counts its element's sites in the structure's order.", "The gradients are those of the magnetic state, whose order, uneven filling of the orbitals or slight distortion can give a site a gradient or an asymmetry that the structure's symmetry forbids. Where it makes a site's atoms differ, the largest is given. An NQR line leaves out the hyperfine field of that order, which would split it.", "The remaining notes are on the crystal's structure and ground state.", "r²SCAN can choose the wrong magnetic order, or give one to a crystal that really has none."], "caution": "Some of these results are doubtful; see the notes after them.", "values": {"sites": {"K": {"Vzz_1e21_V_per_m2": 1.49, "asymmetry": 0.8, "Vzz_axis": "at 71° to its shortest bond (to F)", "isotope": "39K", "quadrupole_coupling_size_MHz": 2.18, "highest_NQR_line_MHz": 1.2}, "Ru": {"Vzz_1e21_V_per_m2": 1.85, "asymmetry": 0.33, "isotope": "101Ru", "quadrupole_coupling_size_MHz": 20.6, "highest_NQR_line_MHz": 6.06}, "O": {"Vzz_1e21_V_per_m2": 3.53, "asymmetry": 0.19, "isotope": "17O", "quadrupole_coupling_size_MHz": 2.19, "highest_NQR_line_MHz": 0.652}, "F1": {"Vzz_1e21_V_per_m2": 12.6, "asymmetry": 0.11}, "F2": {"Vzz_1e21_V_per_m2": 13.2, "asymmetry": 0.19}}}, "structure": {"cell": {"a": 6.397, "b": 10.439, "c": 3.654}, "sites": [["K", "4g", 0.0786, 0.3439, 0], ["Ru", "2b", 0, 0, 0.5], ["O", "2a", 0, 0, 0], ["F", "4h", 0.0935, 0.8163, 0.5], ["F", "4h", 0.1961, 0.5437, 0.5]], "relaxed_in": "r²SCAN", "starting_structure": "a guess, made by putting other elements into another crystal's structure, and relaxing or resizing it with learned potentials"}, "ground_state": {"method": "r²SCAN", "program": "dft", "energy_above_hull_meV_per_atom": 0, "magnetic_order": "antiferromagnetic"}, "notes_on_the_results": {"notes": ["Where the asymmetry is near 1, Vzz's sign and axis say little.", "The remaining notes are on the crystal's structure and ground state.", "Without a U, the gap in r²SCAN of a compound with moments on an open d shell can be several times too narrow.", "The ground state leaves out spin–orbit coupling, which is strong on Ru, and can change or remove the moments, and with them the order and any gap."]}, "run_times": {"this_property": ["r²SCAN single point with electric field gradients (32 atoms, 108 k-points, spin-polarised): 42 s on 16 vCPUs (AMD EPYC)."]}}